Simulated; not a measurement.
{"material": "anatase TiO₂ with 2 Sb for Ti and 2 N for O in 8 formula units, in the lowest arrangement found, stress-free", "wanted": "its permittivity, soft modes and gap, as a capacitor's dielectric", "series": ["anatase TiO₂ with 2 M for Ti and 2 N for O in 8 formula units, in the lowest arrangement found, stress-free: M changes", "anatase TiO₂ with n times 1 Sb for Ti and 1 N for O, in the lowest arrangement found, stress-free: the share changes"], "method": "Plane-wave PAW DFT in VASP 6.6.1 (a patched build, r10), at 0 K and without spin, in a neutral periodic cell, Ti₆Sb₂O₁₄N₂. It has a cutoff of 600 eV, mostly the GW potentials, a correction for Pulay stress, and 8 k-points, moved a quarter of a step off Γ. The learned potential PET-MAD relaxed all 90 distinct arrangements of the added and missing atoms. It then searched for distortions from 222 shaken starts, and PBEsol relaxed its lowest 7 minima and went on from the lowest. The arrangements had two searches, of which the second and longer favoured symmetric ones, and replaced the first only if PBEsol put it 3 meV per formula unit lower. As the cell repeats, its added Sb atoms form endless sheets of sites under 4 Å apart. Each functional relaxed the atoms and the lattice itself, and went on downhill wherever a vibration at Γ was unstable, alone or with a strain, whose stiffness was taken from the learned potential. So only distortions with this cell's period were tried. Force constants are by central differences: along all 69 directions in PBEsol, and along the soft and polar ones (15 in r²SCAN+rVV10 and 15 in the LDA) in the others, with PBEsol's between the rest. Optical permittivities and Born charges are by perturbation theory, which VASP doesn't have for meta-GGAs. So each permittivity that is labelled r²SCAN+rVV10 has that functional's structure and forces, but PBEsol's optical part and Born charges on that structure. For fields of 1 MV/cm, the atoms are relaxed at fixed strain under the field's forces on their zero-field Born charges, with the symmetry that the field leaves. Gaps are on a finer mesh through Γ. A hybrid's is for the r²SCAN+rVV10 structure, as PBEsol's gap there plus the hybrid's change from it on a coarse mesh. The dielectric-dependent hybrid is PBE0 with its share of exact exchange set to 1 over PBEsol's mean optical permittivity there.", "definitions": "Permittivities are relative and at fixed strain, for one domain with classical ions at 0 K, and have no part from moving walls, hopping defects or carriers. a, b and c are the conventional axes of the ideal anatase structure, as this cell deforms them. Where it shears them, values along a, b and c are along the three perpendicular directions that lie nearest to them. A mean is a third of the trace. A numerical range is for every force constant being 0.1 eV/Å² stiffer or softer, and a permittivity is given as over a value where a direction that carries a dipole is too flat to resolve. The permittivity between two fields is the change in electric displacement over the change in field, each applied to the relaxed cell. An axis's soft mode is the lowest transverse vibration that gives at least a tenth of the ions' permittivity along it, or else the one that gives most. Where several give about a tenth, a slight change in the forces can change which that is. A negative frequency is an imaginary one. A polar distortion is one that allows a polarisation which the ions on their ideal sites wouldn't, and may be only a dopant's off-centring. Shifts are from the nearest ideal sites, less the anions' mean shift. Their polarisation has no part from the electrons, and includes that of the atoms that move around a dopant or vacancy, which isn't ferroelectricity. Space groups hold within 0.012 Å, and coordinations are Hoppe's effective ones. A cell's framework is the bonds of the cations on Ti's sites, up to 1.3 times each one's mean length. The cell counts as its phase while it keeps most of the ideal framework's bonds, gains few others, and keeps roughly its shape, so it may be tilted, distorted, or rebuilt around a dopant.", "known_errors": ["Against measurements, where the first method is judged by marks that were set beforehand. In these checks alone, a cell with any polar distortion counts as having a 1/ε of 0, since none of the measured crystals is ferroelectric.", "1/ε of rutile, anatase, SnO₂ and GeO₂ at room temperature, in r²SCAN+rVV10, PBEsol and the LDA: 7 values are off by a mean 27%, 31% and 21%, or with signs −23%, −31% and −19% (mark 20%). That misses.", "1/ε of rutile, titanates and BaZrO₃ under 50 K, in r²SCAN+rVV10, PBEsol and the LDA: 6 values are off by a mean 32%, 49% and 31%, or with signs −27%, −49% and −2.7% (mark 20%). That misses.", "1/ε between undoped oxides or their axes, in r²SCAN+rVV10, PBEsol and the LDA: 20 changes are off by 23%, 24% and 26% of their mean size (mark 50%); the sign is right in 20, 20 and 20 of 20 (mark 80%). That passes. Scored again afterwards, with each polar cell's own permittivity: 20 changes are off by 24%, 26% and 26% of their mean size; the sign is right in 20, 19 and 20 of 20.", "1/ε with doping or alloying, in rutile, perovskites and MgO, where Al in rutile has only a sign, in r²SCAN+rVV10, PBEsol and the LDA: 7 changes are off by 132%, 122% and 136% of their mean size (mark 50%); the sign is right in 8, 5 and 7 of 10 (mark 80%). That misses. Scored again afterwards, with each polar cell's own permittivity: 7 changes are off by 62%, 72% and 63% of their mean size; the sign is right in 8, 6 and 7 of 10.", "SrTiO₃'s permittivity between ±1 MV/cm at room temperature, from a fit that is probably extrapolated, and which of two directions in rutile a field lowers more, in r²SCAN+rVV10, PBEsol and the LDA: 1 value is off by 39%, 54% and 17%, or with signs 39%, 54% and 17% (mark 30%); the sign is right in 1, 1 and 1 of 1 (mark 100%). That misses.", "Undoped oxides' soft modes at room temperature, in r²SCAN+rVV10, PBEsol and the LDA: 11 values are off by a mean 17%, 27% and 15%, or with signs −14%, −27% and −9% (mark 15%). That misses.", "Undoped oxides' lattice constants at room temperature, in r²SCAN+rVV10, PBEsol and the LDA: 12 values are off by a mean 0.2%, 0.3% and 1.2%, or with signs −0.2%, −0.3% and −1.2% (mark 0.5%). That passes.", "Undoped oxides' optical permittivity, which for the first method is PBEsol's on its structure, in r²SCAN+rVV10, PBEsol and the LDA: 7 values are off by a mean 15%, 16% and 15%, or with signs 15%, 16% and 15% (mark 10%). That misses.", "Undoped oxides' gaps, mostly optical ones, in HSE06, the dielectric-dependent hybrid, r²SCAN+rVV10, PBEsol and the LDA: 18 values are off by a mean 8%, 6%, 29%, 42% and 40%, or with signs −2.6%, 3.0%, −29%, −42% and −40% (mark 10%); 11 changes are off by 38%, 20%, 38%, 48% and 43% of their mean size (mark 50%); the sign is right in 10, 11, 10, 9 and 10 of 11 (mark 80%). That passes.", "A ferroelectric cell's permittivity is that of one frozen domain. So a dopant or strain that makes it more polar can lower it here, and yet raise it at room temperature, by bringing the Curie point nearer. No such permittivity has a check against measurements.", "A finer k-mesh moved a soft mode's force constant by up to 0.1 eV/Å² in rutile, anatase and SrTiO₃, which is about 3% of a permittivity of 100, and 30% of one of 1,000. Equivalent axes can differ by as much. Four cases were repeated whole on finer meshes, which moved their gaps by under 1%.", "In the first 63 repeats in Quantum ESPRESSO, with other potentials, PBEsol's 1/ε differed by a median 3%. Soft crystals differed more: KTaO₃'s permittivity was about 330 here and 2,500 there, and BaO's 109 and 75.", "A doped cell is one arrangement, and not an average over them. So the arrangement, and the cell's shape, can decide the sign of a change, and of a trend with the share.", "The learned potential slightly favours polar forms. Of the first 135 cells that were searched again from another seed, two ended lower, by 1 and 4 meV per formula unit. "], "doubts": ["Some of these results are doubtful; see the notes after them."], "mean_static_permittivity": {"r²SCAN+rVV10": 73.4, "LDA": 43.8}, "principal_static_permittivities": {"r²SCAN+rVV10": [20.2, 49.0, 151], "LDA": [20.2, 40.7, 70.6]}, "optical_permittivity_along_a_b_c": {"LDA": [6.11, 6.84, 6.42]}, "soft_mode_along_a_b_c_per_cm": {"r²SCAN+rVV10": [39, 135, 358], "LDA": [50, 144, 349]}, "its_share_of_the_ions'_permittivity": {"r²SCAN+rVV10": [0.65, 0.26, 0.29], "LDA": [0.27, 0.17, 0.28]}, "gap_eV": {"r²SCAN+rVV10": 1.79, "LDA": 1.44, "HSE06": 2.82, "dielectric-dependent hybrid": 2.75}, "dielectric-dependent_hybrid's_share_of_exact_exchange": 0.155, "space_group": {"r²SCAN+rVV10": "Pmm2, whose arrangement is itself polar", "PBEsol": "Pm, with a polar distortion", "LDA": "Pmm2, whose arrangement is itself polar"}, "a_b_c_A": {"r²SCAN+rVV10": [3.816, 3.783, 9.882], "LDA": [3.787, 3.746, 9.875]}, "angles_deg": {"r²SCAN+rVV10": [90.0, 90.0, 90.0], "LDA": [90.0, 90.0, 90.0]}, "volume_per_formula_unit_A3": {"r²SCAN+rVV10": 35.66, "LDA": 35.02}, "mean_polar_shift_of_Ti_along_a_b_c_A": {"r²SCAN+rVV10": [0.0, 0.0, 0.041], "LDA": [0.0, 0.0, 0.036]}, "polarisation_of_the_ions'_shifts_by_formal_charges_uC_per_cm2": {"r²SCAN+rVV10": 8.1, "LDA": 7.9}, "what_explains_them_in_r²SCAN+rVV10": {"by_element": {"Ti": {"mean_bond_A": 1.957, "shortest_bond_A": 1.92, "coordination": 5.9, "largest_shift_A": 0.14}, "Sb": {"mean_bond_A": 2.008, "shortest_bond_A": 1.971, "coordination": 5.9, "largest_shift_A": 0.02}, "N": {"largest_shift_A": 0.12}, "O": {"largest_shift_A": 0.17}}, "framework's_bonds": {"ideal": 48, "lost": 0, "new": 0}, "valence_edge": {"over_the_mean_potential_at_the_oxygen_cores_eV": 123.19, "elements'_shares": {"N": 0.6, "O": 0.32}}, "conduction_edge": {"over_the_mean_potential_at_the_oxygen_cores_eV": 124.98, "elements'_shares": {"Ti": 0.98}}}, "changes": {"from": "anatase TiO₂, stress-free", "1000 over the mean static permittivity": {"r²SCAN+rVV10": -7.4, "LDA": 0.4, "methods_agree_on_the_sign": "no"}, "the permittivity between fields of ±1 MV/cm along the most polarisable axis": {"r²SCAN+rVV10": 15.4, "LDA": 6.9, "methods_agree_on_the_sign": "yes"}, "the gap, in eV": {"r²SCAN+rVV10": -0.76, "LDA": -0.67, "HSE06": -0.87, "dielectric-dependent hybrid": -0.75, "methods_agree_on_the_sign": "yes"}}, "r²SCAN+rVV10_structure": {"cell_A": [[3.816, 3.783, 0.0], [3.816, -3.783, 0.0], [0.0, 0.0, -9.882]], "fractional_positions": {"Ti": "0.0000 0.5000 0.5071; 0.5000 0.0000 0.5071; 0.0000 0.0000 0.9873; 0.2500 0.7500 0.7467; 0.7500 0.2500 0.7467; 0.5000 0.5000 0.9873", "Sb": "0.2500 0.2500 0.2491; 0.7500 0.7500 0.2491", "N": "0.0000 0.5000 0.3053; 0.5000 0.0000 0.3053", "O": "0.0000 0.5000 0.7134; 0.0000 0.0000 0.7917; 0.2500 0.2500 0.0398; 0.2500 0.2500 0.4627; 0.5000 0.0000 0.7134; 0.0000 0.0000 0.1922; 0.2500 0.7500 0.5524; 0.2500 0.7500 0.9522; 0.5000 0.5000 0.7917; 0.7500 0.2500 0.5524; 0.7500 0.7500 0.0398; 0.7500 0.7500 0.4627; 0.7500 0.2500 0.9522; 0.5000 0.5000 0.1922"}}, "notes_on_the_results": {"doubts": ["In r²SCAN+rVV10 and PBEsol a vibration that carries a dipole is so soft that the static permittivity along a (the most polarisable axis in PBEsol) is uncertain by more than 20%.", "The functionals differ more than twofold on the static permittivity along a (the most polarisable axis in PBEsol).", "The cell has a polar distortion in PBEsol but not in r²SCAN+rVV10 and the LDA, so their static permittivities may lie on opposite sides of a polar instability.", "In r²SCAN+rVV10, PBEsol and the LDA the cell is polar, so its permittivity may be a frozen ferroelectric's, and far from that at room temperature."]}, "run_times": ["a search with the learned potential PET-MAD (24 atoms): 166 s on 16 vCPUs (AMD EPYC).", "a search with the learned potential PET-MAD (24 atoms): 144 s on 32 vCPUs (Intel Xeon).", "PBEsol relaxation in VASP, 8 runs (24 atoms): 130 to 530 s each on 16 vCPUs (AMD EPYC, Intel Xeon).", "PBEsol forces on displaced atoms in VASP, 2 runs (24 atoms): 979 to 1,267 s each on 16 vCPUs (AMD EPYC, Intel Xeon).", "r²SCAN+rVV10 relaxation in VASP (24 atoms): 1,108 s on 16 vCPUs (AMD EPYC).", "PBEsol permittivity and Born charges by perturbation theory in VASP, 2 runs (24 atoms): 1,002 to 1,238 s each on 16 vCPUs (AMD EPYC, Intel Xeon).", "r²SCAN+rVV10 forces on displaced atoms in VASP, 2 runs (24 atoms): 786 to 905 s each on 16 vCPUs (AMD EPYC, Intel Xeon).", "r²SCAN+rVV10 relaxation under constant forces in VASP, 2 runs (24 atoms): 751 to 1,596 s each on 16 vCPUs (AMD EPYC, Intel Xeon).", "r²SCAN+rVV10 levels on a fine mesh in VASP (24 atoms): 435 s on 16 vCPUs (AMD EPYC).", "PBEsol relaxation under constant forces in VASP, 2 runs (24 atoms): 268 to 349 s each on 16 vCPUs (AMD EPYC).", "PBEsol levels on a fine mesh in VASP, 2 runs (24 atoms): 207 to 314 s each on 16 vCPUs (Intel Xeon).", "LDA relaxation in VASP (24 atoms): 261 s on 16 vCPUs (AMD EPYC).", "LDA forces on displaced atoms in VASP (24 atoms): 365 s on 16 vCPUs (Intel Xeon).", "LDA permittivity and Born charges by perturbation theory in VASP (24 atoms): 1,369 s on 16 vCPUs (AMD EPYC).", "LDA relaxation under constant forces in VASP (24 atoms): 406 s on 16 vCPUs (AMD EPYC).", "LDA levels on a fine mesh in VASP (24 atoms): 278 s on 16 vCPUs (AMD EPYC).", "HSE06 single point in VASP (24 atoms): 691 s on 32 vCPUs (AMD EPYC).", "dielectric-dependent hybrid single point in VASP (24 atoms): 793 s on 32 vCPUs (AMD EPYC)."]}